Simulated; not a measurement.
{"formula": "HoPS4", "space_group": "I4_1/acd", "property": "Bader charges", "method": {"name": "r²SCAN, with Bader's analysis of the density", "program": "our DFT code", "known_error": "In our tests on ten compounds of lanthanides with 4f in the core, our DFT code's charge on the lanthanide was 0.03 to 0.08 e higher than VASP's, and no other element's differed by more."}, "notes": ["A Bader charge is not an oxidation state: in a salt it's usually smaller, and in an alloy it also counts how the atoms share the space.", "Our own script averages the atoms' charges, and gives any maximum of the density on a bond between two like atoms of a non-metal or metalloid to those atoms.", "The remaining notes are on the crystal's structure and ground state.", "A real form can lie above another if it is made at high pressure or temperature. DFT can also misrank two forms, as r²SCAN puts rutile above anatase, and hcp Co above bcc.", "Ho is calculated as trivalent, with its 4f electrons held in the core, so their moment and levels are left out. Its PAW file is pslibrary's, regenerated with an added f projector that was set by agreement with VASP.", "The gap in r²SCAN is usually too narrow, but the 4f levels that are left out, above all Pr's and Tb's, can really lie inside a wide gap, and make the real one narrower still."], "structure": {"origin_choice": 2, "cell": {"a": 10.696, "c": 19.002}, "sites": [["Ho", "8a", 0, 0.25, 0.375], ["Ho", "8b", 0, 0.25, 0.125], ["P", "16e", 0.0375, 0, 0.25], ["S", "32g", 0.066, 0.0046, 0.8397], ["S", "32g", 0.0872, 0.1136, 0.0036]], "relaxed_in": "r²SCAN", "starting_structure": "a calculated one from the Materials Project"}, "values": {"mean_charges_e": {"Ho": 2.02, "P": 1.68, "S": -0.93}, "mean_basin_volumes_Å3": {"Ho": 15.7, "P": 9.8, "S": 27.6}}, "ground_state": {"method": "r²SCAN", "program": "our DFT code", "energy_above_hull_meV_per_atom": 6, "magnetic_order_without_4f_moments": "none"}, "notes_on_the_results": {"notes": ["The remaining notes are on the crystal's structure and ground state.", "The crystal lies 6 meV per atom above another structure of this formula, one built by analogy with a form of LuPS₄, in space group P2_1/c."]}, "run_times": {"this_property": ["Our DFT code, r²SCAN single point with Bader charges (48 atoms, 36 k-points): 33 s on 16 vCPUs (AMD EPYC)."]}}